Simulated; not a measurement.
{"material": "amorphous As₄₀Ge₁₀Te₅₀", "nominal_atomic_percent": {"As": 40.0, "Ge": 10.0, "Te": 50.0}, "how_its_cells_were_made": "A learned potential (a NEP) cooled 6 melts of about 100 atoms (starting temperature 1200 K) at 0.7 K/ps, under 0.3 GPa, and another, PET-MAD, annealed them. VASP, in r²SCAN+rVV10 without spin, then relaxed each glass's atoms and volume at 0 K. The melts were cooled under a load, which was chosen to bring six trial glasses near their measured densities. So fast a quench leaves more disorder than a real glass has, and the composition may really crystallise or unmix.", "cell": "Number 3 of 6. One cell's values scatter about the glass's.", "atoms_in_the_cell": {"As": 40, "Ge": 10, "Te": 50}, "structure": {"method": "A learned potential's quench, last relaxed in r²SCAN+rVV10 by our DFT code.", "cubic_cell_side_angstrom": 14.71, "positions_angstrom": {"As": [[6.84, 4.65, 1.36], [2.96, 9.34, 7.57], [3.39, 12.64, 7.9], [8.18, 2.46, 13.95], [13.78, 8.41, 8.4], [10.89, 11.44, 5.14], [11.77, 9.84, 8.18], [6.22, 13.85, 5.26], [6.34, 1.03, 6.81], [12.17, 6.28, 4.68], [1.14, 11.79, 0.48], [5.56, 10.17, 3.22], [0.54, 3.31, 10.8], [2.98, 14.63, 9.41], [0.46, 7.8, 4.83], [10.81, 9.12, 10.42], [2.16, 1.75, 2.28], [9.29, 5.18, 11.79], [8.64, 8.49, 9.25], [5.85, 9.21, 0.94], [6.66, 5.97, 13.97], [5.73, 6.96, 7.19], [13.12, 0.73, 3.2], [8.78, 7.18, 13.2], [2.53, 10.45, 13.66], [14.51, 7.15, 11.74], [14.42, 2.53, 14.59], [4.59, 3.6, 0.96], [7.14, 4.07, 12.42], [2.5, 8.36, 0.25], [14.12, 5.98, 6.22], [6.02, 0.62, 3.25], [9.52, 10.46, 13.69], [2.8, 6.96, 4.81], [6.95, 14.43, 8.82], [7.79, 2.33, 3.72], [14.59, 9.36, 10.54], [13.66, 4.43, 1.26], [3.23, 6.9, 7.24], [14.47, 0.66, 8.01]], "Ge": [[13.44, 3.18, 3.39], [4.68, 11.16, 14.64], [7.75, 10.99, 12.06], [8.5, 6.06, 9.61], [3.02, 4.82, 14.03], [0.62, 9.39, 6.75], [3.22, 0.15, 0.69], [8.18, 10.02, 1.0], [11.25, 1.11, 9.23], [11.53, 12.21, 11.71]], "Te": [[11.96, 6.75, 10.78], [14.63, 8.2, 0.66], [12.27, 9.48, 4.02], [11.14, 3.92, 4.37], [10.43, 7.28, 6.37], [2.12, 1.83, 7.86], [4.09, 2.26, 4.01], [9.76, 1.4, 2.15], [5.82, 12.06, 8.56], [8.8, 0.65, 12.14], [6.12, 4.96, 5.5], [10.56, 12.69, 2.83], [8.54, 10.79, 6.03], [4.1, 12.75, 1.97], [3.15, 9.45, 3.95], [5.99, 5.34, 9.26], [10.01, 13.01, 14.02], [13.28, 3.75, 12.56], [1.45, 5.27, 1.54], [14.14, 11.43, 3.44], [2.62, 2.82, 12.36], [12.76, 0.57, 0.61], [9.19, 12.18, 10.23], [5.54, 6.25, 3.05], [2.93, 7.07, 12.68], [0.54, 3.84, 5.18], [9.84, 4.87, 7.71], [13.7, 10.6, 14.21], [3.64, 13.41, 5.43], [0.13, 11.89, 6.08], [11.18, 13.78, 7.52], [10.96, 7.12, 14.69], [0.92, 5.75, 9.83], [5.17, 0.97, 10.28], [8.8, 1.39, 5.96], [12.94, 2.79, 8.24], [1.53, 13.92, 13.64], [9.34, 7.92, 2.13], [0.08, 14.66, 10.64], [2.47, 9.73, 10.11], [6.68, 8.85, 10.98], [0.84, 14.68, 3.67], [5.83, 12.59, 12.79], [5.28, 1.41, 14.39], [8.97, 2.28, 9.7], [7.29, 8.72, 4.59], [10.15, 3.68, 0.55], [7.92, 12.27, 2.34], [12.88, 12.1, 9.04], [12.12, 0.21, 11.62]]}}, "density": {"method": "The volume that VASP's r²SCAN+rVV10 gave after the learned potential's quench.", "known_error": "It was about 4% under the measured density in 32 chalcogenide glasses and films.", "g_per_cm3": 5.27}, "thermal_conductivity": {"method": "Calculated by the harmonic theory of Allen and Feldman, in r²SCAN+rVV10 without spin, by our plane-wave PAW DFT code. That relaxed the cell's atoms again at its volume, to 0.003 eV/Å, and found its force constants by perturbation theory, at 300 eV and Γ. They were interpolated to 4×4×4 wavevectors, with the long-ranged forces of the Born charges. A mode's diffusivity sums its couplings to the others by the heat flux, and we gave that sum's delta function a Gaussian's standard deviation of 0.32 meV, which is four spacings of the lower half of the modes. The modes have Bose–Einstein statistics, and the structure is frozen at every temperature. Anharmonicity, the long free paths of sound waves, any electrons' heat and a film's interfaces are left out.", "known_error": "It usually reads low, and it failed its check on changes. For about 35 chalcogenide glasses and films at room temperature, it gave a median of about 0.75 of the measured value, and 0.6 to 1.15 for eight in ten. Most bulk selenides read about 0.7, as did Ge₂Sb₂Te₅, the best-measured film, while one laboratory's films and two Te-rich glasses mostly read high. It followed the changes among bulk Ge–Ga–Se glasses, but among like tellurides it did worse than assuming none. Other temperatures are unchecked, and many such glasses soften or crystallise below 600 K.", "at_300_k_w_per_m_k": 0.129, "along_x_y_and_z_at_300_k_w_per_m_k": [0.129, 0.129, 0.13], "by_temperature_w_per_m_k": {"100 K": 0.121, "150 K": 0.126, "200 K": 0.128, "250 K": 0.129, "300 K": 0.129, "400 K": 0.13, "500 K": 0.13, "600 K": 0.13}}, "dielectric_response": {"method": "Perturbation theory in r²SCAN+rVV10 by our DFT code, on one shifted k-point, with the ions' part from the harmonic modes at Γ. One soft mode can dominate that part in a cell.", "known_error": "These weren't checked against measurements, and defect levels in a quenched cell's gap can inflate them. In 99 chalcogenide cells the electronic constant was a median 6% above that of a method in VASP, and the static one 9%. In this cell, the program warned that the k-points may be too few for this response.", "electronic_dielectric_constant": 15.0, "static_dielectric_constant": 21.9, "mean_born_charges_e": {"As": 0.53, "Ge": 1.94, "Te": -0.81}}, "run_times": ["r²SCAN+rVV10 relaxation, perturbation theory with a field and Allen–Feldman sums in our DFT code (100 atoms): 1,205 s on 16 vCPUs (AMD EPYC)."]}